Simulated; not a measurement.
{"formula": "Cu2HfIn", "space_group": "P6_3/mmc", "property": "optical response and colour of a metal", "method": {"name": "r²SCAN", "program": "dft", "known_error": "In our tests on 21 metals, its reflectance near 633 nm missed the measured one by 4 percentage points in the median, but by 19 to 28 in copper, TiN and AuAl₂, and in an earlier test by 38 in VN."}, "notes": ["The spectrum is that of independent particles, without local fields or spin–orbit coupling. The free electrons' damping isn't calculated, but taken as 0.1 eV. The transitions between bands are smeared by 0.1 eV, and their lifetimes, which would smooth peaks and dips, are left out.", "A reflectance is a flat surface's at normal incidence, and the colour is that of its mirror reflection in daylight. They and ε are means over polarisations. The film is free-standing and has that mean ε, and the sunlight is AM1.5G. The sphere is far smaller than the wavelength, and a value for a range is a mean over photon energy. The dip is the lowest clear local minimum from 390 to 750 nm, and its place is only rough.", "r²SCAN puts the filled d bands of Cu too high, so any transitions from them begin too low, in a true metal by some tenths of an eV.", "The lowest plasmon is taken as the first energy at which ε₁ rises through zero with an ε₂ under 2, or under 5 if that zero is sharp. The strongest peak of energy loss can lie far higher. Over 8 eV ε₁ often grazes zero, so the plasmon can be many eV wide, and another zero could have counted. Its energy hasn't been tested against measurement."], "values": {"unscreened_plasma_energy_of_free_electrons_eV": 3.79, "least_unscreened_plasma_energy_over_polarisations_eV": 3.59, "polarisation_of_plasmon_and_onset": "along c", "lowest_plasmon_eV": 13.66, "interband_onset_eV": null, "reflectance_percent": {"450 nm": 47, "550 nm": 54, "633 nm": 53, "650 nm": 52}, "permittivity_at_633_nm": {"ε1": 9.8, "ε2": 25}, "dip_in_reflectance": {"wavelength_nm": 420, "reflectance_percent": 44}, "interband_ε2": {"0.5 eV": 16, "0.75 eV": 17, "1 eV": 20, "1.25 eV": 22, "1.5 eV": 22, "2 eV": 26, "3 eV": 13, "5 eV": 11}, "colour_CIELAB": {"L*": 78, "a*": -3, "b*": 7, "C*": 7}, "sunlight_absorbed_by_an_opaque_piece_percent": 48, "daylight_through_a_10_nm_film_percent": 19, "width_of_hyperbolic_range_eV": 0.0, "absorption_of_a_small_sphere_in_water_um2_per_um3": {"400 to 700 nm": 13, "700 to 1350 nm": 4.7}, "mean_interband_ε2_from_800_to_2500_nm": 19}, "structure": {"cell": {"a": 4.357, "c": 7.98}, "sites": [["Cu", "4f", "1/3", "2/3", 0.5973], ["Hf", "2c", "1/3", "2/3", 0.25], ["In", "2a", 0, 0, 0]], "relaxed_in": "r²SCAN", "starting_structure": "a calculated one from the Open Quantum Materials Database"}, "ground_state": {"method": "r²SCAN", "program": "dft", "energy_above_hull_meV_per_atom": 0, "magnetic_order": "none"}, "notes_on_the_results": {"notes": ["The free electrons' plasma energy is 3.79 eV (3.6 across c and 4.2 along c). The plasmon is given for light polarised along c, where the crystal conducts best. That polarisation's ε₁ first rises through zero at 0.78 eV, but with an ε₂ of 20 that is too damped to count as a plasmon. The lowest zero that is sharp, or has little loss, is the plasmon at 13.66 eV.", "Up to 8 eV, the mean ε₂ of the transitions between bands has local peaks of 26 at 2.0 eV and 17 at 3.3 eV. For light polarised along c, the ε₂ of the transitions between bands is already over 1 at 0.3 eV, the lowest energy that is looked at, so no onset is given. A clear window, in which it stays under 1 just above the plasmon, is looked for only where the plasmon lies under 5 eV.", "At 633 nm, depending on the polarisation, it reflects 55% across c and 48% along c, a contrast of 7 points.", "The absorption of a small sphere of it in water has no strong, clear peak between 0.5 and 5 eV, but rises to 56 μm² per μm³ by 5 eV. The sphere's plasmon needs ε₁ near −3.5 and a small ε₂.", "From 3.35 eV to 4.30 eV, ε₁ is negative for one polarisation and positive for another, and that is the widest of several such stretches. But to count as hyperbolic it has to be larger in size than ε₂ in both, and no such range is 0.05 eV wide. Within that stretch it comes nearest at 4.00 eV, where ε is 2.9 + 13i across c and −3.6 + 15i along c."]}, "run_times": {"this_property": ["r²SCAN single point with independent-particle optics (8 atoms, 600 k-points, 128 bands, k·p interpolation between the k-points): 2.3 min on 4 vCPUs (Intel Xeon)."]}}